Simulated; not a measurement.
{"formula": "LaRhGeSi2", "space_group": "I4mm", "property": "Bader charges", "method": {"name": "r²SCAN, with Bader's analysis of the density", "program": "our DFT code", "known_error": "In our tests on over 100 crystals, our DFT code's and VASP's mean charges of an element differed by 0.01 e in the median, and by about 0.3 e at most, in perchlorates, where our DFT code's match a calculation with all the electrons."}, "notes": ["A Bader charge is not an oxidation state: in a salt it's usually smaller, and in an alloy it also counts how the atoms share the space.", "Our own script averages the atoms' charges, and gives any maximum of the density on a bond between two like atoms of a non-metal or metalloid to those atoms.", "Electrons between the atoms, as in an electride, count as an atom's unless the density has a maximum there."], "values": {"mean_charges_e": {"La": 1.55, "Rh": -1.37, "Ge": -0.56, "Si": 0.19}, "mean_basin_volumes_Å3": {"La": 20.9, "Rh": 21.0, "Ge": 19.6, "Si": 15.9}}, "structure": {"cell": {"a": 4.312, "c": 10.027}, "sites": [["La", "2a", 0, 0, 0], ["Rh", "2a", 0, 0, 0.3371], ["Ge", "2a", 0, 0, 0.5838], ["Si", "4b", 0, 0.5, 0.2384]], "relaxed_in": "r²SCAN", "starting_structure": "a calculated one from the Open Quantum Materials Database"}, "ground_state": {"method": "r²SCAN", "program": "our DFT code", "energy_above_hull_meV_per_atom": 0, "magnetic_order": "none"}, "run_times": {"this_property": ["Our DFT code, r²SCAN single point with Bader charges (5 atoms, 972 k-points): 13 s on 4 vCPUs (AMD EPYC)."]}}